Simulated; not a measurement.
{"material": "amorphous Si₇₁K₂₉ oxide", "family": "silicate glasses and oxynitrides", "design": {"base": "Si", "second": "K", "second_percent": 29, "third": null, "third_percent": 0, "fourth": null, "fourth_percent": 0, "nitrogen": 0}, "nominal_atomic_percent": {"K": 11.31, "O": 61.01, "Si": 27.68}, "method": "The learned potential PET-MAD-S 1.6 cooled 6 melts of about 100 atoms (starting temperature 3500 to 4400 K) at 77 to 96 K/ps, with its pressure corrected to DFT's, to 45% of their starting temperature, and then to 300 K in a few ps. r²SCAN+rVV10 then relaxed each glass's atoms and volume at 0 K. Springs kept the hot anions from pairing. So fast a quench leaves more disorder than a real glass has, and the composition may really crystallise or unmix. VASP then calculated the cells in r²SCAN+rVV10 at one k-point, without spin. A cell counts as relaxed if no force is over 0.15 eV/Å. A learned potential proposes how the ions follow a strain or a field, and directions in which it slides are pinned. That can leave one cell's modulus a fifth too high. The moduli are Voigt's averages, an upper bound. Neighbours are counted within 1.32 times the cation's usual distance to its three nearest anions, and their means are over the cations. The mean bond length averages each kind of bond's median. The formation energy is from the elements' crystals and molecules, whose runs had their own cutoff and k-meshes, with no correction. The electrons' responses are plain r²SCAN's. The spectrum is of independent electrons on a finer mesh, with the empty bands raised by HSE06's shift. Tauc's line is fitted where α is 30,000 to 200,000 per cm, and no gap is given where it ends well below the cells' lowest transitions. The index is at 633 nm, from ε∞ in a finite field, with that spectrum's dispersion.", "check_against_measurements": {"summary": "Against measurements on dense films and bulk glasses of oxides and oxynitrides, this method's mean error, and its root-mean-square error in a change, were: density 1% low and 5% (45 cases); Young's modulus 18% low and 21% (29 cases); index 1% high and 3% (34 cases); dielectric constant κ 3% low and 37% (76 cases); Tauc gap 13% low and 23% (31 cases, and 1 with no value). Over amorphous materials of all sorts, they were 1% high and 2% for 50 bond lengths, and 1% high and 13% for 53 coordination numbers. No formation energy or thermal conductivity was compared.", "properties": {"density": {"bar": "met", "least_change_taken_as_resolved": "12%"}, "Young's modulus": {"bar": "missed, with an error in a change of 21% (23% among films), against a bar of 11% and 64% for predicting no change", "least_change_taken_as_resolved": "26%"}, "refractive index": {"bar": "missed, with an error in a change of 4.1% among films, against a bar of 3.5% and 19% for predicting no change", "least_change_taken_as_resolved": "7%"}, "dielectric constant κ": {"bar": "missed, with an error in a change of 37% (45% among films), against a bar of 15% and 90% for predicting no change", "least_change_taken_as_resolved": "57%"}, "Tauc gap": {"bar": "missed, with an error in a change of 23%, against a bar of 9% and 39% for predicting no change", "least_change_taken_as_resolved": "26%"}, "mean bond length": {"bar": "missed, with an error in a change of 2.7% among films, against a bar of 2% and 22% for predicting no change", "least_change_taken_as_resolved": "4%"}, "mean coordination number": {"bar": "missed, with an error in a change of 13% (15% among films), against a bar of 10% and 69% for predicting no change", "least_change_taken_as_resolved": "17%"}}}, "density_g_per_cm3": {"mean": 2.242, "standard_error": 0.031, "cells": 6}, "youngs_modulus_gpa": {"mean": 39.76, "standard_error": 2.451, "cells": 6}, "refractive_index": {"mean": 1.468, "standard_error": 0.01, "cells": 4}, "static_dielectric_constant": {"mean": 5.721, "standard_error": 0.263, "cells": 4}, "tauc_gap_ev": {"mean": 6.127, "standard_error": 0.052, "cells": 4}, "mean_coordination": {"mean": 4.718, "standard_error": 0.092, "cells": 6}, "mean_bond_length_angstrom": {"mean": 2.132, "standard_error": 0.025, "cells": 6}, "formation_energy_ev_per_atom": {"mean": -2.845, "standard_error": 0.003, "cells": 6}, "reuss_lower_bound_on_youngs_modulus_gpa": 27.22, "neighbours": {"K": {"O": {"number": 6.397, "median_distance_angstrom": 2.903}}, "O": {"K": {"number": 1.189, "median_distance_angstrom": 2.903}, "Si": {"number": 1.828, "median_distance_angstrom": 1.631}}, "Si": {"O": {"number": 4.03, "median_distance_angstrom": 1.631}}}, "spectrum": {"note": "Near and below the gap it includes the defect states that so fast a quench leaves.", "photon_energy_ev": [5.1, 5.6, 6.1, 6.6, 7.1, 7.6, 8.1, 8.6, 9.1], "epsilon_2": [0.001, 0.014, 0.058, 0.097, 0.123, 0.235, 0.339, 0.474, 0.718]}, "notes_on_the_results": {"remarks": ["Cell 2's response to a field is kept, but is doubtful. ", "HSE06's highest filled and lowest empty levels at Γ, which may be a defect's, lie 4.80, 5.23, 5.22, 5.32 eV apart in the cells. It puts the six levels on each side of the gap 0.95 eV further apart, on average, than r²SCAN does.", "Tauc's line is fitted to the cells' mean r²SCAN spectrum of independent electrons, raised by that much, where α is 30,000 to 200,000 cm⁻¹. α first reaches 10,000 cm⁻¹ at 6.10 eV and 100,000 cm⁻¹ at 8.40 eV.", "The cells' own indices are 1.485, 1.439, 1.471, 1.478, and those cells' mean density is 2.239 g/cm³."]}, "run_times": ["melt and quench on the learned potential PET-MAD-S 1.6 (with VASP's single points, to correct its pressure), 6 runs (96 to 102 atoms): 4,442 to 5,546 s each on 4 vCPUs (AMD EPYC).", "r²SCAN+rVV10 relaxation in VASP, 6 runs (96 to 102 atoms): 857 to 1,317 s each on 16 vCPUs (AMD EPYC, Intel Xeon).", "r²SCAN response to a field in VASP, 4 runs (96 to 102 atoms): 1,361 to 2,295 s each on 16 vCPUs (AMD EPYC).", "r²SCAN+rVV10 force constants in VASP, 4 runs (96 to 102 atoms): 582 to 847 s each on 16 vCPUs (AMD EPYC, Intel Xeon).", "r²SCAN+rVV10 elastic constants in VASP, 6 runs (96 to 102 atoms): 963 to 1,535 s each on 16 vCPUs (AMD EPYC, Intel Xeon).", "HSE06 levels in VASP, 4 runs (96 to 102 atoms): 131 to 161 s each on 16 vCPUs (AMD EPYC, Intel Xeon).", "r²SCAN optical spectrum in VASP, 4 runs (96 to 102 atoms): 603 to 1,096 s each on 16 vCPUs (AMD EPYC).", "a step, with no result: 4,397 s on 16 vCPUs (AMD EPYC)."]}